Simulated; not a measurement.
{"formula": "CsKCd2P2", "space_group": "P-3m1", "property": "refractive index and optical absorption", "method": {"name": "r²SCAN+rVV10 by independent particles, moved to HSE06's gap, without excitons, local fields, phonons or spin–orbit coupling", "program": "dft", "known_error": "In our tests on 54 crystals with direct gaps over 1.2 eV, it missed the refractive index measured below the gap by 3% on average, while Abbe numbers were about a quarter too high, and absorption near the edge was often only half the measured."}, "notes": ["The onsets share the error of HSE06's gap. In our tests on 150 semiconductors to which it gave 1 to 4 eV, HSE06 missed the measured gap by 0.3 eV on average, and was up to about 1 eV too narrow in ionic ones."], "caution": "The crystal's structure or ground state is in some doubt; see the notes after the results.", "values": {"refractive_index_at_long_wavelengths": 2.79, "electronic_permittivity": 7.8, "refractive_index_at_589_nm": 3.02, "refractive_index_at_589_nm_by_polarisation": {"across c": 3.26, "along c": 2.5}, "birefringence_at_long_wavelengths": 0.764, "birefringence_at_589_nm": 0.76, "abbe_number": null, "onset_of_direct_absorption_at_1_per_μm_eV": 1.11, "onset_above_band_gap_eV": 0.02, "onset_of_direct_absorption_at_10_per_μm_eV": 1.84, "direct_absorption_at_589_nm_per_μm": 11, "efficiency_of_an_ideal_solar_cell_0.5_μm_thick_by_direct_absorption_percent": 31.6}, "structure": {"cell": {"a": 4.398, "c": 10.568}, "sites": [["Cs", "1a", 0, 0, 0], ["K", "1b", 0, 0, 0.5], ["Cd", "2d", "1/3", "2/3", 0.2716], ["P", "2d", "1/3", "2/3", 0.731]], "relaxed_in": "r²SCAN+rVV10", "starting_structure": "a calculated one from the Alexandria database"}, "ground_state": {"method": "r²SCAN+rVV10", "program": "dft", "energy_above_hull_meV_per_atom": 21, "magnetic_order": "none"}, "notes_on_the_results": {"notes": ["Every transition is moved up by 0.34 eV, which makes the least direct gap 1.09 eV, as in HSE06. That is also its band gap.", "The transition across r²SCAN+rVV10's least direct gap, at Γ, is allowed: its Kane energy 2|p|²/m is 7.26 eV, as a mean over polarisations (11 across c and 0.00 along c). That is summed over the 2 transitions within about 0.03 eV of the lowest.", "Some polarisation reaches 1 per μm at 1.10 eV, and at 2.30 eV all of them do, a spread of 1.20 eV. By axis, it is first reached at 1.10 eV across c and 2.30 eV along c.", "Up to 8 eV, the mean ε₂, smoothed by 0.1 eV, has peaks of 8.5 at 3.3 eV, 9.8 at 3.9 eV and 5.4 at 5.7 eV.", "Light of 589 nm lies above the direct gap, so the index there is the real part of a complex one, which we haven't tested and which can change fast with the wavelength. The mean index doesn't rise from 656 nm to 486, where it is 3.12 and 3.05, so it has no Abbe number.", "Sunlight (AM1.5G) offers 44.4 mA/cm² above the band gap of 1.09 eV, of which a film 500 nm thick on a mirror, with no reflection at its front, absorbs 43.1. With only the radiative loss of a perfect absorber with that gap, a film's efficiency would be 31.6%.", "The remaining notes are on the crystal's structure and ground state.", "At its size, the gap in r²SCAN+rVV10 is typically 20 to 40% too narrow, by our tests, and can be under half the real one."]}, "run_times": {"this_property": ["HSE06 single point (6 atoms, 72 k-points): 29 s on 16 vCPUs (Intel Xeon).", "r²SCAN+rVV10 single point with independent-particle optics (6 atoms, 243 k-points, 66 bands, k·p interpolation between the k-points): 55 s on 4 vCPUs (Intel Xeon).", "r²SCAN+rVV10 single point with independent-particle optics (6 atoms, 243 k-points, 1 k-point for the optics, 11 empty bands): 27 s on 4 vCPUs (Intel Xeon).", "Together these used 13 vCPU-minutes."]}}